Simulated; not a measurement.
{"material": "RuO₂ on ZnO(000-1)", "family": "contacts to zinc oxide and gallium oxide", "design": {"semiconductor": "ZnO", "face": "(000-1)", "contact": "RuO2"}, "name": "RuO₂ on ZnO(000-1)", "semiconductor": "ZnO", "semiconductor_face": "(000-1)", "contact": "RuO2", "contact_structure": "rutile type", "contact_space_group": "P4_2/mnm", "spin": "none, so any magnetic order is left out", "terminating_element": null, "segregated_element": null, "method": "Periodic cells of alternating semiconductor and contact, each with two interfaces and its own orientation of the contact, which takes the strain. The learned potential PET-MAD chose each cell's endings and arrangement. Our DFT code then relaxed all but the semiconductor's middle in r²SCAN (PAW, 480 eV). A barrier joins r²SCAN's Fermi level to the bulk's HSE06 band edges through the electrostatic potential in that middle, with spin–orbit coupling in the valence edge. It is the named face's, and the interface energy is the mean of that face's and the opposite one's. The interface energy is against the bulk semiconductor and the strained contact, whose strain energy is the learned potential's, at the chemical potentials given, which are in the middle of any range that is left free, and against the pure element for any added atoms. That with no reservoir has each cell at the potentials that favour it least, of those that the two crystals allow. A relaxation has settled once its forces are under 0.12 eV/Å and the next step promises under 0.03 eV, or once they are under 0.35 eV/Å and two steps have gained under 0.03 eV.", "check_against_measurements": {"summary": "This method failed its comparison with measurements on such contacts. Against published electron barriers of 28 contacts on ZnO and β-Ga₂O₃, it was 0.57 eV off (root mean square), and 0.28 eV too low on average. The difference between two contacts was 0.75 eV off, which is worse than the 0.25 eV of predicting none, as it makes barriers vary with the metal far more than measured ones do. Compounds and interface energies are unchecked. That comparison came before the search was made to favour stoichiometric faces, and a rerun of most of its cases was still worse than predicting none. The calculated gaps of ZnO and β-Ga₂O₃ are only 2.50 and 4.19 eV, against a measured 3.35 (as quoted in Allen's thesis, University of Canterbury, 2008) and 4.88 (as quoted by Mock et al., Physical Review B 96, 245205, 2017), so hole barriers are probably too low. So these values are this method's, and aren't known to be a real contact's.", "properties": {}}, "notes": ["with one cell, the barrier is that of the arrangement found, and another search could give a different one", "on this polar face the barrier is rough, as the potential's slope in the semiconductor's middle is followed in a straight line to the face", "every interface is clean and at 0 K; the search lets the outer 3 to 4 Å of each crystal mix, which for a reactive metal can take up most or all of the contact, as that may be only 11 Å thick", "the search is short and can miss the lowest arrangement, and the barriers have no image lowering or band bending", "the k-mesh is shifted to leave out the zone's centre, so states at a band's very edge aren't sampled; a negative barrier means that the Fermi level lies in the band, and its size is rough", "VASP supplied the band edges' small steps from the k-mesh to the true extrema, and the spin–orbit shift", "the search could add or remove outer atoms, so the element that meets the contact needn't be the one that usually ends this face"], "caution": "Some of these results are doubtful; see the notes after them.", "electron_barrier_eV": 1.68, "hole_barrier_eV": 0.82, "hse06_band_gap_eV": 2.5, "interface_energy_J_per_m2": 1.68, "interface_energy_with_no_reservoir_J_per_m2": 2.07, "values_are": "means over the cells", "cells_without_a_result": 0, "barrier_standard_error_eV": 0.27, "barrier_standard_error_is": "from the 0.27 eV by which such a contact's cells usually scatter", "chemical_potentials_against_the_elements_eV": {"Zn": -2.39, "O": -0.89, "Ru": -1.77}, "cells": [{"contact_face": "(101)", "contact_strains_percent": [2.9, -3.6], "area_angstrom2": 72.7, "formula": "O136Ru30Zn72", "electron_barrier_eV": 1.68, "hole_barrier_eV": 0.82, "interface_energy_J_per_m2": 1.68, "rough_electron_barrier_at_the_opposite_face_eV": 0.83, "k_mesh": [6, 2, 1], "largest_force_eV_per_angstrom": 0.054, "relaxation_settled": true, "thickest_mixed_layer_angstrom": 0.0, "contact_atoms": 94, "contact_atoms_over_3.6_angstrom_from_the_semiconductors": 60, "structure_from_the_learned_potential": {"lattice_angstrom": [[4.858, 2.805, 0.0], [-6.478, 11.219, 0.0], [2.551, -0.414, 36.77]], "species": ["O", "O", "O", "O", "O", "O", "Ru", "Ru", "Ru", "Ru", "Ru", "Ru", "O", "O", "O", "O", "O", "O", "O", "O", "O", "O", "Zn", "Zn", "Zn", "Zn", "Zn", "Zn", "Zn", "Zn", "O", "O", "O", "O", "O", "O", "O", "O", "Zn", "Zn", "Zn", "Zn", "Zn", "Zn", "Zn", "Zn", "O", "O", "O", "O", "O", "O", "O", "O", "Zn", "Zn", "Zn", "Zn", "Zn", "Zn", "Zn", "Zn", "O", "O", "O", "O", "O", "O", "O", "O", "Zn", "Zn", "Zn", "Zn", "Zn", "Zn", "Zn", "Zn", "O", "O", "O", "O", "O", "O", "O", "O", "Zn", "Zn", "Zn", "Zn", "Zn", "Zn", "Zn", "Zn", "O", "O", "O", "O", "O", "O", "O", "O", "Zn", "Zn", "Zn", "Zn", "Zn", "Zn", "Zn", "Zn", "O", "O", "O", "O", "O", "O", "O", "O", "Zn", "Zn", "Zn", "Zn", "Zn", "Zn", "Zn", "Zn", "O", "O", "O", "O", "O", "O", "O", "O", "Zn", "Zn", "Zn", "Zn", "Zn", "Zn", "O", "O", "O", "O", "Zn", "Zn", "O", "O", "O", "O", "O", "O", "Zn", "Zn", "O", "O", "Zn", "Zn", "Zn", "Zn", "Zn", "Zn", "O", "O", "O", "O", "O", "O", "O", "O", "O", "O", "Ru", "Ru", "Ru", "Ru", "Ru", "Ru", "O", "O", "O", "O", "O", "O", "O", "O", "O", "O", "O", "O", "Ru", "Ru", "Ru", "Ru", "Ru", "Ru", "O", "O", "O", "O", "O", "O", "O", "O", "O", "O", "O", "O", "Ru", "Ru", "Ru", "Ru", "Ru", "Ru", "O", "O", "O", "O", "O", "O", "O", "O", "O", "O", "O", "O", "Ru", "Ru", "Ru", "Ru", "Ru", "Ru", "O", "O", "O", "O", "O", "O"], "cartesian_positions_angstrom": [[3.332, 4.891, -14.547], [1.035, 3.262, -14.545], [1.137, 8.648, -14.504], [-3.285, 10.7, -14.501], [-1.036, 12.382, -14.492], [-1.138, 6.952, -14.491], [-2.855, 7.5, -13.722], [-1.419, 10.62, -13.721], [-4.983, 11.193, -13.634], [0.717, 6.934, -13.633], [-0.666, 3.653, -13.624], [2.819, 3.225, -13.621], [2.32, 1.523, -12.998], [-2.39, 4.076, -12.996], [-2.019, 9.018, -12.896], [0.314, 10.584, -12.9], [4.601, 3.067, -12.875], [0.088, 5.274, -12.874], [-0.166, 2.654, -12.2], [2.204, 4.159, -12.2], [-4.563, 10.33, -12.022], [0.177, 7.728, -12.021], [-4.755, 8.543, -10.876], [-1.467, 8.459, -10.876], [-6.437, 11.209, -10.843], [0.0, 5.668, -10.843], [3.27, 5.493, -10.735], [1.524, 2.908, -10.737], [-3.338, 11.194, -10.699], [1.539, 8.361, -10.702], [-1.669, 12.107, -10.251], [-1.696, 6.544, -10.25], [1.566, 1.039, -10.099], [1.673, 6.465, -10.099], [-3.099, 9.304, -10.093], [0.02, 9.512, -10.094], [3.303, 3.636, -10.017], [-0.068, 3.866, -10.018], [-1.617, 12.151, -8.234], [-1.627, 6.559, -8.234], [1.631, 6.526, -8.135], [1.603, 0.965, -8.134], [-3.208, 9.335, -8.147], [-0.003, 9.393, -8.148], [3.251, 3.72, -8.084], [-0.016, 3.77, -8.085], [-3.232, 11.232, -7.55], [-3.231, 5.621, -7.55], [-4.861, 8.456, -7.517], [-1.591, 8.402, -7.516], [-1.596, 13.99, -7.505], [-0.024, 5.658, -7.505], [3.238, 5.599, -7.469], [1.603, 2.82, -7.468], [-0.001, 11.229, -5.545], [-3.233, 11.22, -5.57], [1.62, 8.424, -5.57], [-1.614, 8.414, -5.545], [3.235, 5.613, -5.507], [-0.012, 5.631, -5.538], [0.01, -0.016, -5.537], [1.617, 2.805, -5.507], [-1.623, 12.146, -4.9], [1.626, 0.928, -4.904], [0.004, 9.356, -4.911], [-3.234, 9.356, -4.911], [1.613, 6.56, -4.904], [-1.632, 6.551, -4.899], [3.251, 3.736, -4.898], [-0.001, 3.759, -4.898], [-1.619, 12.154, -2.929], [1.619, 0.935, -2.929], [0.0, 9.35, -2.929], [-3.239, 9.35, -2.929], [1.619, 6.545, -2.929], [-1.619, 6.545, -2.929], [3.239, 3.74, -2.929], [0.0, 3.74, -2.929], [0.0, 11.219, -2.296], [-3.239, 11.219, -2.296], [1.619, 8.415, -2.296], [-1.619, 8.415, -2.296], [3.239, 5.61, -2.296], [0.0, 5.61, -2.296], [0.0, 0.0, -2.296], [1.619, 2.805, -2.296], [0.0, 11.219, -0.316], [-3.239, 11.219, -0.316], [1.619, 8.415, -0.316], [-1.619, 8.415, -0.316], [3.239, 5.61, -0.316], [0.0, 5.61, -0.316], [0.0, 0.0, -0.316], [1.619, 2.805, -0.316], [-1.619, 12.154, 0.316], [1.619, 0.935, 0.316], [0.0, 9.35, 0.316], [-3.239, 9.35, 0.316], [1.619, 6.545, 0.316], [-1.619, 6.545, 0.316], [3.239, 3.74, 0.316], [0.0, 3.74, 0.316], [-1.619, 12.154, 2.296], [1.619, 0.935, 2.296], [0.0, 9.35, 2.296], [-3.239, 9.35, 2.296], [1.619, 6.545, 2.296], [-1.619, 6.545, 2.296], [3.239, 3.74, 2.296], [0.0, 3.74, 2.296], [0.0, 11.219, 2.929], [-3.239, 11.219, 2.929], [1.619, 8.415, 2.929], [-1.619, 8.415, 2.929], [3.239, 5.61, 2.929], [0.0, 5.61, 2.929], [0.0, 0.0, 2.929], [1.619, 2.805, 2.929], [0.034, 11.155, 4.897], [-3.252, 11.177, 4.913], [1.616, 8.42, 4.94], [-1.614, 8.403, 4.94], [3.2, 5.615, 4.913], [-0.034, 5.666, 4.897], [0.01, 0.001, 4.936], [1.629, 2.808, 4.936], [-1.589, 12.096, 5.388], [1.649, 0.929, 5.472], [-0.006, 9.318, 5.63], [-3.242, 9.299, 5.562], [1.578, 6.563, 5.562], [-1.646, 6.55, 5.63], [3.251, 3.765, 5.473], [-0.032, 3.791, 5.389], [-1.524, 12.044, 7.342], [-0.042, 3.869, 7.342], [-0.031, 9.279, 7.646], [-1.69, 6.544, 7.647], [3.291, 3.771, 7.507], [-4.801, 12.177, 7.506], [-1.562, 13.905, 7.767], [1.55, 2.907, 7.77], [-1.593, 2.918, 7.965], [-3.125, 11.178, 7.963], [-3.273, 9.296, 7.562], [1.561, 6.533, 7.563], [-1.673, 8.405, 8.292], [-3.269, 5.56, 8.292], [-0.013, 11.155, 8.273], [-0.057, 5.624, 8.274], [3.296, 3.67, 9.793], [-4.886, 12.225, 9.791], [0.075, -0.065, 9.779], [1.612, 2.888, 9.783], [-3.485, 9.72, 10.626], [1.826, 6.137, 10.628], [-1.373, 2.718, 9.938], [-3.187, 11.464, 9.936], [-1.78, 8.542, 10.288], [-3.202, 5.395, 10.288], [-0.074, 11.232, 10.244], [-0.016, 5.526, 10.245], [-1.72, 6.662, 10.838], [0.058, 9.193, 10.837], [-1.753, 12.378, 10.897], [0.136, 3.502, 10.898], [2.389, 2.152, 12.099], [-0.18, 0.989, 12.108], [-4.603, 8.414, 12.296], [0.132, 5.821, 12.295], [-2.553, 4.885, 12.323], [-1.898, 9.366, 12.32], [0.655, 2.543, 12.69], [-2.322, 13.312, 12.691], [-1.525, 6.29, 12.906], [-0.168, 9.549, 12.908], [-3.593, 9.879, 12.789], [1.905, 5.964, 12.793], [-0.491, 7.825, 13.703], [-3.179, 6.872, 13.706], [1.616, 4.136, 13.537], [-5.322, 10.538, 13.539], [-2.674, 11.561, 13.544], [-1.04, 3.114, 13.548], [1.193, 1.903, 14.496], [3.867, 2.876, 14.498], [-0.463, 10.324, 14.696], [-1.002, 5.65, 14.697], [-3.179, 9.416, 14.671], [1.709, 6.554, 14.672], [-2.159, 10.944, 15.378], [2.18, 3.434, 15.295], [0.031, 7.156, 15.45], [-5.65, 11.386, 15.296], [-1.316, 3.872, 15.38], [-3.501, 7.664, 15.45], [-3.854, 11.48, 16.137], [0.507, 3.952, 16.158], [-1.668, 7.728, 16.218], [-1.175, 12.48, 16.158], [3.162, 4.94, 16.137], [1.006, 8.71, 16.218], [-1.599, 10.286, 17.166], [2.75, 2.767, 17.089], [0.6, 6.5, 17.205], [-3.784, 8.482, 17.206], [0.536, 0.989, 17.09], [-1.605, 4.683, 17.168], [-0.628, 11.825, 17.956], [3.711, 4.296, 17.916], [1.568, 8.049, 17.977], [-4.138, 12.279, 17.917], [0.214, 4.758, 17.957], [-1.96, 8.548, 17.977], [-2.323, 12.328, 18.741], [2.03, 4.812, 18.756], [-0.134, 8.59, 18.762], [-4.528, 10.564, 18.757], [-0.194, 3.036, 18.74], [-2.338, 6.801, 18.763], [-4.9, 8.346, 19.72], [-0.55, 0.838, 19.684], [-2.711, 4.573, 19.734], [-2.249, 9.381, 19.735], [2.074, 1.9, 19.685], [-0.076, 5.599, 19.721], [-3.951, 9.892, 20.539], [0.387, 2.381, 20.507], [-1.76, 6.115, 20.526], [-2.599, 13.162, 20.507], [1.736, 5.651, 20.538], [-0.439, 9.436, 20.527], [-5.65, 10.386, 21.325], [-1.309, 2.869, 21.339], [-3.471, 6.628, 21.314], [-3.02, 11.448, 21.341], [1.318, 3.931, 21.327], [-0.848, 7.695, 21.314]]}, "structure_relaxed_in_r2scan": {"lattice_angstrom": [[4.858, 2.805, 0.0], [-6.478, 11.219, 0.0], [2.535, -0.42, 36.791]], "species": ["O", "O", "O", "O", "O", "O", "Ru", "Ru", "Ru", "Ru", "Ru", "Ru", "O", "O", "O", "O", "O", "O", "O", "O", "O", "O", "Zn", "Zn", "Zn", "Zn", "Zn", "Zn", "Zn", "Zn", "O", "O", "O", "O", "O", "O", "O", "O", "Zn", "Zn", "Zn", "Zn", "Zn", "Zn", "Zn", "Zn", "O", "O", "O", "O", "O", "O", "O", "O", "Zn", "Zn", "Zn", "Zn", "Zn", "Zn", "Zn", "Zn", "O", "O", "O", "O", "O", "O", "O", "O", "Zn", "Zn", "Zn", "Zn", "Zn", "Zn", "Zn", "Zn", "O", "O", "O", "O", "O", "O", "O", "O", "Zn", "Zn", "Zn", "Zn", "Zn", "Zn", "Zn", "Zn", "O", "O", "O", "O", "O", "O", "O", "O", "Zn", "Zn", "Zn", "Zn", "Zn", "Zn", "Zn", "Zn", "O", "O", "O", "O", "O", "O", "O", "O", "Zn", "Zn", "Zn", "Zn", "Zn", "Zn", "Zn", "Zn", "O", "O", "O", "O", "O", "O", "O", "O", "Zn", "Zn", "Zn", "Zn", "Zn", "Zn", "O", "O", "O", "O", "Zn", "Zn", "O", "O", "O", "O", "O", "O", "Zn", "Zn", "O", "O", "Zn", "Zn", "Zn", "Zn", "Zn", "Zn", "O", "O", "O", "O", "O", "O", "O", "O", "O", "O", "Ru", "Ru", "Ru", "Ru", "Ru", "Ru", "O", "O", "O", "O", "O", "O", "O", "O", "O", "O", "O", "O", "Ru", "Ru", "Ru", "Ru", "Ru", "Ru", "O", "O", "O", "O", "O", "O", "O", "O", "O", "O", "O", "O", "Ru", "Ru", "Ru", "Ru", "Ru", "Ru", "O", "O", "O", "O", "O", "O", "O", "O", "O", "O", "O", "O", "Ru", "Ru", "Ru", "Ru", "Ru", "Ru", "O", "O", "O", "O", "O", "O"], "cartesian_positions_angstrom": [[3.366, 4.896, -14.522], [1.057, 3.286, -14.522], [1.182, 8.661, -14.484], [-3.252, 10.73, -14.484], [-0.971, 12.4, -14.484], [-1.09, 6.997, -14.484], [-2.816, 7.526, -13.709], [-1.376, 10.641, -13.709], [-4.928, 11.197, -13.639], [0.748, 6.976, -13.64], [-0.622, 3.675, -13.591], [2.863, 3.247, -13.591], [2.329, 1.546, -13.033], [-2.362, 4.062, -13.032], [-1.979, 9.039, -12.886], [0.353, 10.609, -12.886], [4.608, 3.047, -12.881], [0.077, 5.285, -12.881], [-0.154, 2.664, -12.182], [2.222, 4.157, -12.181], [-4.571, 10.324, -12.038], [0.171, 7.722, -12.039], [-4.764, 8.508, -10.875], [-1.497, 8.46, -10.875], [-6.46, 11.197, -10.825], [-0.017, 5.646, -10.825], [3.276, 5.482, -10.686], [1.522, 2.911, -10.685], [-3.356, 11.165, -10.649], [1.508, 8.351, -10.649], [-1.68, 12.092, -10.265], [-1.709, 6.533, -10.265], [1.556, 1.03, -10.105], [1.664, 6.453, -10.106], [-3.127, 9.285, -10.08], [-0.006, 9.489, -10.08], [3.292, 3.625, -9.992], [-0.078, 3.853, -9.991], [-1.622, 12.139, -8.236], [-1.638, 6.557, -8.237], [1.619, 6.52, -8.123], [1.593, 0.955, -8.123], [-3.223, 9.322, -8.127], [-0.02, 9.385, -8.126], [3.247, 3.707, -8.047], [-0.029, 3.77, -8.047], [-3.241, 11.225, -7.56], [-3.239, 5.613, -7.56], [-4.877, 8.447, -7.513], [-1.605, 8.39, -7.513], [-1.6, 13.975, -7.507], [-0.037, 5.658, -7.506], [3.224, 5.591, -7.469], [1.591, 2.809, -7.469], [-0.005, 11.227, -5.533], [-3.234, 11.218, -5.566], [1.618, 8.423, -5.566], [-1.618, 8.41, -5.533], [3.231, 5.611, -5.494], [-0.016, 5.634, -5.527], [0.011, -0.022, -5.526], [1.615, 2.802, -5.494], [-1.628, 12.142, -4.905], [1.625, 0.924, -4.912], [0.003, 9.352, -4.919], [-3.238, 9.354, -4.92], [1.611, 6.559, -4.912], [-1.636, 6.547, -4.904], [3.25, 3.732, -4.908], [-0.003, 3.758, -4.908], [-1.619, 12.154, -2.929], [1.619, 0.935, -2.929], [0.0, 9.35, -2.929], [-3.239, 9.35, -2.929], [1.619, 6.545, -2.929], [-1.619, 6.545, -2.929], [3.239, 3.74, -2.929], [0.0, 3.74, -2.929], [0.0, 11.219, -2.296], [-3.239, 11.219, -2.296], [1.619, 8.415, -2.296], [-1.619, 8.415, -2.296], [3.239, 5.61, -2.296], [0.0, 5.61, -2.296], [0.0, 0.0, -2.296], [1.619, 2.805, -2.296], [0.0, 11.219, -0.316], [-3.239, 11.219, -0.316], [1.619, 8.415, -0.316], [-1.619, 8.415, -0.316], [3.239, 5.61, -0.316], [0.0, 5.61, -0.316], [0.0, 0.0, -0.316], [1.619, 2.805, -0.316], [-1.619, 12.154, 0.316], [1.619, 0.935, 0.316], [0.0, 9.35, 0.316], [-3.239, 9.35, 0.316], [1.619, 6.545, 0.316], [-1.619, 6.545, 0.316], [3.239, 3.74, 0.316], [0.0, 3.74, 0.316], [-1.619, 12.154, 2.296], [1.619, 0.935, 2.296], [0.0, 9.35, 2.296], [-3.239, 9.35, 2.296], [1.619, 6.545, 2.296], [-1.619, 6.545, 2.296], [3.239, 3.74, 2.296], [0.0, 3.74, 2.296], [0.0, 11.219, 2.929], [-3.239, 11.219, 2.929], [1.619, 8.415, 2.929], [-1.619, 8.415, 2.929], [3.239, 5.61, 2.929], [0.0, 5.61, 2.929], [0.0, 0.0, 2.929], [1.619, 2.805, 2.929], [0.042, 11.173, 4.888], [-3.237, 11.184, 4.904], [1.623, 8.421, 4.925], [-1.611, 8.412, 4.925], [3.211, 5.627, 4.904], [-0.017, 5.666, 4.888], [0.016, 0.006, 4.909], [1.634, 2.812, 4.909], [-1.581, 12.116, 5.414], [1.65, 0.935, 5.475], [0.001, 9.33, 5.61], [-3.235, 9.312, 5.574], [1.59, 6.564, 5.575], [-1.634, 6.553, 5.61], [3.256, 3.764, 5.474], [-0.013, 3.79, 5.415], [-1.525, 12.082, 7.356], [-0.013, 3.853, 7.356], [-0.023, 9.305, 7.6], [-1.667, 6.543, 7.6], [3.294, 3.785, 7.473], [-4.789, 12.176, 7.476], [-1.565, 13.949, 7.85], [1.585, 2.887, 7.85], [-1.572, 2.895, 7.988], [-3.134, 11.21, 7.988], [-3.262, 9.312, 7.564], [1.579, 6.538, 7.564], [-1.65, 8.402, 8.258], [-3.262, 5.585, 8.259], [-0.02, 11.172, 8.281], [-0.048, 5.612, 8.281], [3.291, 3.713, 10.031], [-4.853, 12.207, 10.024], [0.067, -0.016, 9.824], [1.644, 2.866, 9.825], [-3.387, 9.651, 10.593], [1.811, 6.26, 10.593], [-1.387, 2.766, 9.957], [-3.154, 11.434, 9.957], [-1.749, 8.521, 10.24], [-3.208, 5.439, 10.24], [-0.032, 11.228, 10.242], [-0.005, 5.575, 10.241], [-1.742, 6.67, 10.887], [0.05, 9.174, 10.886], [-1.778, 12.422, 10.978], [0.157, 3.462, 10.979], [2.364, 2.131, 12.224], [-0.206, 0.974, 12.225], [-4.654, 8.436, 12.284], [0.125, 5.77, 12.284], [-2.501, 4.809, 12.464], [-1.94, 9.447, 12.465], [0.607, 2.542, 12.74], [-2.35, 13.272, 12.74], [-1.551, 6.282, 12.939], [-0.19, 9.533, 12.938], [-3.638, 9.86, 12.85], [1.866, 5.937, 12.85], [-0.541, 7.795, 13.732], [-3.233, 6.847, 13.73], [1.605, 4.145, 13.602], [-5.319, 10.53, 13.602], [-2.694, 11.591, 13.638], [-1.022, 3.083, 13.637], [1.189, 1.903, 14.573], [3.866, 2.876, 14.573], [-0.462, 10.334, 14.717], [-0.994, 5.645, 14.717], [-3.182, 9.4, 14.72], [1.696, 6.561, 14.72], [-2.161, 10.945, 15.421], [2.18, 3.427, 15.355], [0.021, 7.156, 15.482], [-5.654, 11.387, 15.355], [-1.314, 3.868, 15.421], [-3.504, 7.652, 15.482], [-3.845, 11.46, 16.202], [0.509, 3.945, 16.207], [-1.667, 7.713, 16.261], [-1.183, 12.485, 16.208], [3.148, 4.956, 16.202], [0.992, 8.717, 16.261], [-1.594, 10.267, 17.201], [2.757, 2.755, 17.136], [0.595, 6.489, 17.238], [-3.795, 8.482, 17.238], [0.53, 1.003, 17.136], [-1.618, 4.698, 17.201], [-0.629, 11.817, 17.999], [3.704, 4.3, 17.968], [1.56, 8.048, 18.014], [-4.136, 12.27, 17.968], [0.207, 4.758, 17.999], [-1.962, 8.539, 18.014], [-2.317, 12.312, 18.8], [2.03, 4.801, 18.806], [-0.134, 8.584, 18.803], [-4.539, 10.57, 18.806], [-0.208, 3.049, 18.8], [-2.345, 6.804, 18.803], [-4.897, 8.332, 19.754], [-0.548, 0.829, 19.719], [-2.719, 4.562, 19.764], [-2.263, 9.381, 19.764], [2.068, 1.909, 19.719], [-0.087, 5.61, 19.754], [-3.953, 9.891, 20.573], [0.39, 2.375, 20.561], [-1.761, 6.114, 20.569], [-2.602, 13.168, 20.561], [1.735, 5.648, 20.573], [-0.439, 9.435, 20.569], [-5.654, 10.39, 21.353], [-1.319, 2.864, 21.377], [-3.473, 6.619, 21.349], [-3.033, 11.442, 21.377], [1.317, 3.926, 21.353], [-0.858, 7.7, 21.349]]}}], "notes_on_the_results": {"notes": ["at hole barriers under 0.90 eV the Fermi level is inside r²SCAN's own valence band, whose holes may hold the barrier up", "the search could add or remove atoms at the chemical potentials given, as if from a reservoir, and the interface energy includes what that gained; had the two crystals been their only source, with pure elements left over, the same cells would give 2.07 J/m², or less if those elements reacted in turn"]}, "run_times": ["structure search with the learned potential PET-MAD (238 atoms): 890 s on 16 vCPUs (AMD EPYC).", "r²SCAN relaxation in our DFT code (238 atoms): 442 s on 16 vCPUs (AMD EPYC).", "r²SCAN single point in our DFT code (238 atoms): 1,581 s on 16 vCPUs (AMD EPYC)."]}